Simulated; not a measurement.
{"what": "The least recoil energy that knocks S off a surface, as in sputtering and in the ion step of plasma atomic layer etching", "surface": "a monolayer of MoS₂", "kick": "It's given to the S atom, along the outward normal.", "series": "Other records change the material, its ending, the modifier, its coverage, the kicked atoms or the angle.", "method": "Born–Oppenheimer molecular dynamics in plane-wave PAW DFT, with r²SCAN in VASP, a cutoff of 400 eV and no dipole correction. It has Γ alone, Gaussian smearing of 0.08 eV, whose free energy it follows, and the PAW files Mo and S.", "search": "The kicked atoms are given one common velocity, and the rest start still, at 0 K. Velocity Verlet moves them on VASP's forces, with no thermostat and a time step that keeps each move under about 0.1 Å. As bonds stretch, the electrons are solved again from spin-polarised starts, and a lower state is taken. A trial near the threshold then goes back to about where that state became the lower. The energy that it still gains is added to the outward motion of the kicked atoms and their ligands. A trial ends once the leading atom has turned back, or has come clear, with whatever it carries, by 2.5 Å more than the covalent radii's sum and at least 4 Å, or by 0.8 Å less once it's over the whole slab and pulled by under 0.2 eV/Å. One that does neither in 1.6 ps or 700 steps, or that nears the slab's next image, counts as not leaving. One that is clear counts as leaving if it has energy to spare. That is its kinetic energy along the normal, less the binding that remains and the numerical drift of the total energy, of which a hot molecule, or one with atoms that weren't kicked, is charged only its rise's share. The binding comes from the slab and the fragment calculated apart, each neutral and as it stands. Kicks are tried until one that takes it off and one that doesn't lie within 6%. That assumes that a stronger kick never does less, which can fail where the atom runs into others or can take them with it. Where that seemed likely, a weaker kick was tried too.", "limits": "This is one site and one direction, and counts only the first flight. What leaves is taken to be neutral, and the electrons stay in their lowest state that was found. Their total spin is free to change, which a real flight may be too quick for, and would then cost more. There are no vibrations, which would spread the threshold, and no spin–orbit coupling, which would lower it for a heavy open-shell atom. It isn't the ion energy at which sputtering begins, since an ion passes on only part of its energy, and that has to be turned outwards.", "check_against_measurements": "Three thresholds in r²SCAN were checked against electron-beam damage. A threshold's largest part is the energy to free an atom, which was checked by 24 elements' cohesive energies, without zero-point or spin–orbit terms. In r²SCAN those are a mean of 0.36 eV (6%) off, and the differences between elements 0.51 eV (25%), of which 94% have the right sign. Those differences miss the mark of 20% that was set beforehand. The three thresholds meet theirs, which counts as a pass for a compound's bare sheet, though only one of them is such a sheet.", "slab": "Mo₁₆S₃₂, over 140 Å². The sheet has the bulk crystal's lattice, and hangs free. Its lattice is r²SCAN+rVV10's, from our DFT code. Its free atoms were relaxed in r²SCAN in VASP, to a largest force of 0.02 eV/Å.", "threshold_in_r²SCAN": {"eV": 6.35, "between_eV": [6.194, 6.535], "found": "where the spare energy vanishes, by interpolation", "the_S_leaves_just_above_it_as": "S", "ratio_to_the_frozen_removal_energy": 1.05}, "the_kicked_atoms": {"about": "In r²SCAN, before the kick. Bonds are judged by distance, up to 1.25 times the covalent radii's sum, but none is counted between a compound's cations, and only one for an H on a non-metal. Bader's charges scatter by about 0.1 e between like atoms.", "kicked_mass_Da": 32.1, "depth_of_the_S_under_the_highest_atom_Å": 0.0, "bonds_to_the_rest_Å": {"S–Mo": [2.4, 2.4, 2.4]}, "Bader_charges_e": {"the_kicked_S": -0.57, "mean_of_the_atoms_that_hold_it": {"Mo": 1.13}}, "the_slab's_gap_on_these_k_points_eV": 2.32}, "frozen_removal_energy": {"about": "The energy to take the kicked atoms far away with every atom frozen, theirs and the slab's, as single points on the r²SCAN structure. The slab and the free atoms are each neutral, and each the lowest that a few starting spins led to. The other methods start from r²SCAN's electronic states, and only rVV10 has long-range dispersion. Nothing relaxes, so it's more than a desorption energy.", "eV": {"r²SCAN": 6.03, "r²SCAN+rVV10": 6.25, "PBEsol": 6.65, "RPBE": 5.38, "HSE06": 6.08}, "the_methods": "agree that it costs energy", "spread_eV": 1.27, "spread_%_of_r²SCAN's": 21.0, "moments_in_r²SCAN_μB": {"free S": 2, "the slab that is left": 0.0}}, "trials_in_r²SCAN": [{"kick_eV": 6.194, "outcome": "S comes clear, but would fall back", "after_fs": 186, "steps_calculated": 57, "highest_rise_Å": 2.7, "kinetic_energy_along_the_normal_eV": 0.0, "binding_that_remains_eV": 0.16, "spare_eV": -0.17, "gained_by_changes_of_spin_state_eV": 0.01, "drift_of_the_total_energy_%_of_the_kick": 0.1}, {"kick_eV": 6.535, "outcome": "S leaves", "after_fs": 106, "steps_calculated": 38, "highest_rise_Å": 2.85, "kinetic_energy_along_the_normal_eV": 0.35, "binding_that_remains_eV": 0.15, "spare_eV": 0.2, "gained_by_changes_of_spin_state_eV": 0.05, "drift_of_the_total_energy_%_of_the_kick": 0.1}, {"kick_eV": 8.745, "outcome": "S leaves", "after_fs": 55, "steps_calculated": 31, "highest_rise_Å": 2.76, "kinetic_energy_along_the_normal_eV": 2.68, "binding_that_remains_eV": 0.15, "spare_eV": 2.52, "gained_by_changes_of_spin_state_eV": 0.46, "drift_of_the_total_energy_%_of_the_kick": 0.2}], "the_slowest_flight_that_left": {"about": "In r²SCAN, after the kick of 6.535 eV. The rise, the kinetic energy and the pull are along the normal, for the centre of mass of the kicked atoms with any ligands that hung on them, less any that have broken away. Their moment is that within the PAW spheres, which hold only part of it.", "columns": ["fs", "rise_Å", "kinetic_energy_eV", "the_cell's_potential_energy_eV", "pull_back_eV_per_Å", "moment_μB"], "rows": [[8.77, 0.53, 5.13, 1.4, 4.18, 0.0], [19.62, 1.05, 2.9, 3.55, 3.99, 0.0], [35.22, 1.57, 1.08, 5.25, 3.0, 0.0], [55.25, 2.01, 0.63, 5.68, 0.55, 0.99], [84.97, 2.53, 0.43, 5.98, 0.27, 1.08]], "hardest_pull_eV_per_Å": 4.36, "at_a_rise_of_Å": 0.7, "as_S_comes_clear": {"angle_from_the_normal_deg": 0, "kinetic_energy_of_its_sideways_motion_eV": 0.0, "kinetic_energy_of_the_slab_eV": 0.18, "largest_move_of_an_atom_of_the_slab_Å": 0.17}}, "least_energy_of_a_particle_that_could_give_the_kick": {"about": "By the kinematics of one elastic head-on collision, from the r²SCAN threshold. They hold only for one direct hit from behind the atom, as by an electron that has crossed a thin foil, and aren't thresholds for a plasma's ions.", "an_ion_eV": {"He": 16.1, "Ne": 6.7, "Ar": 6.43, "Kr": 7.93, "Xe": 10.1}, "an_electron_keV": 85.6}, "tests_of_the_method": {"The frozen removal energy in r²SCAN on a shifted 2×2 mesh": {"eV": 5.94, "difference_eV": -0.09, "difference_%": -1.5}}, "structure": {"about": "In Å, with atoms counted from 0.", "cell": [[12.693, 0.0, 0.0], [-6.346, 10.992, 0.0], [0.0, 0.0, 17.1]], "symbols": ["S", "S", "S", "S", "S", "S", "S", "S", "S", "S", "S", "S", "S", "S", "S", "S", "Mo", "Mo", "Mo", "Mo", "Mo", "Mo", "Mo", "Mo", "Mo", "Mo", "Mo", "Mo", "Mo", "Mo", "Mo", "Mo", "S", "S", "S", "S", "S", "S", "S", "S", "S", "S", "S", "S", "S", "S", "S", "S"], "positions": [[1.587, 0.917, 2.0], [0.0, 3.667, 2.006], [-1.586, 6.414, 2.008], [-3.172, 9.161, 2.006], [4.762, 0.918, 2.006], [3.173, 3.667, 2.006], [1.587, 6.414, 2.007], [0.0, 9.162, 2.008], [7.933, 0.918, 2.008], [6.347, 3.666, 2.008], [4.76, 6.414, 2.008], [3.172, 9.161, 2.007], [11.105, 0.917, 2.006], [9.519, 3.666, 2.008], [7.933, 6.413, 2.008], [6.346, 9.16, 2.006], [0.001, 1.833, 3.56], [-1.587, 4.582, 3.564], [-3.173, 7.33, 3.565], [-4.759, 10.078, 3.56], [3.173, 1.833, 3.56], [1.586, 4.582, 3.564], [0.001, 7.33, 3.565], [-1.586, 10.078, 3.564], [6.346, 1.835, 3.565], [4.76, 4.582, 3.564], [3.173, 7.33, 3.565], [1.587, 10.078, 3.565], [9.52, 1.834, 3.565], [7.933, 4.582, 3.566], [6.347, 7.33, 3.565], [4.76, 10.078, 3.564], [1.587, 0.917, 5.116], [0.0, 3.664, 5.119], [-1.586, 6.413, 5.121], [-3.174, 9.163, 5.12], [4.759, 0.919, 5.119], [3.173, 3.664, 5.119], [1.586, 6.413, 5.121], [0.0, 9.162, 5.121], [7.933, 0.918, 5.121], [6.345, 3.666, 5.122], [4.76, 6.413, 5.121], [3.173, 9.162, 5.122], [11.108, 0.918, 5.119], [9.52, 3.666, 5.122], [7.933, 6.414, 5.122], [6.348, 9.163, 5.12]], "held_atoms": [], "kicked_atoms": [33], "direction_of_the_kick": [0, 0, 1], "moves_of_over_0.2_Å_by_the_end_of_the_trial_at_6.535_eV": {"S 33": [0.0, 0.0, 2.85]}}, "run_times": ["r²SCAN relaxation in VASP (48 atoms): 223 s on 16 vCPUs (AMD EPYC).", "single point in VASP (r²SCAN), 7 runs (47 to 48 atoms): 67 to 317 s each on 16 vCPUs (AMD EPYC, Intel Xeon).", "single points of a free atom or molecule in VASP, in several spin states (r²SCAN) (1 atoms): 117 s on 16 vCPUs (AMD EPYC).", "a leg of a r²SCAN trajectory in VASP, 5 runs (48 atoms): 1,714 to 3,726 s each on 16 vCPUs (AMD EPYC, Intel Xeon).", "single points in VASP (r²SCAN, r²SCAN+rVV10, PBEsol, RPBE), 2 runs (47 to 48 atoms): 114 to 132 s each on 16 vCPUs (AMD EPYC).", "single points of a free atom or molecule in VASP, in several spin states (r²SCAN, r²SCAN+rVV10, PBEsol, RPBE) (1 atoms): 101 s on 16 vCPUs (AMD EPYC).", "r²SCAN single point in VASP, with Bader's charges by critic2 (48 atoms): 81 s on 16 vCPUs (AMD EPYC).", "single points in VASP (r²SCAN, HSE06), 2 runs (47 to 48 atoms): 197 to 231 s each on 16 vCPUs (AMD EPYC).", "single points of a free atom or molecule in VASP, in several spin states (r²SCAN, HSE06) (1 atoms): 87 s on 16 vCPUs (AMD EPYC)."]}